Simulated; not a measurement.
{"title": "The residual resistivity of RuAl (CsCl type) with Ti on sites of Al, 6.1 for each 100 of all its sites, which is 12% of its Al sites", "composition, at.%": {"Ru": 50.0, "Al": 43.9, "Ti": 6.1}, "the perfect crystal": "RuAl (CsCl type), Pm-3m (221)", "series": ["The residual resistivity of RuAl (CsCl type) with Ti on sites of Al", "The residual resistivity of RuAl (CsCl type) with defects, about 6 for each 100 of all the crystal's sites", "The residual resistivity of aluminides with Ti on sites of Al, about 6 for each 100 of all the crystal's sites"], "method": "The Kubo–Greenwood formula, summed by our own script on the levels and velocities of plane-wave PAW DFT in VASP 6.6.1, in r²SCAN, PBEsol and LDA, all on structures that PBEsol relaxed at 400 eV on 2×2×2 k-points. Each method has one self-consistent run on each cell, on 8 other inequivalent k-points, at 400 eV, with a Gaussian smearing of 0.1 eV and the PBE PAW datasets Al, Ti_pv and Ru. The runs have no spin, and no moments were tried. A periodic cell conducts perfectly by itself, so each one's conductivity, as a mean over directions, was summed with an added scattering rate η of 0.1 to 0.5 eV (a Lorentzian's half width), and fitted to 1/(ρ + aη) + cη. The result is the cells' mean ρ, and the extrapolation is our own. The atoms are at rest, so it leaves out phonons, as well as grain boundaries, surfaces, spin–orbit coupling and localisation beyond the cell.", "structures found by": "Three supercells of different shapes each had 106 Ru and 106 Al sites. In each, 13 random Al atoms were replaced by Ti. Each cell was shaken and relaxed on the learned potential PET-MAD, and PBEsol then relaxed its atoms and its cell. The disorder is frozen in, and wasn't annealed. We didn't calculate whether the crystal would hold so much, or would hold it in this form, so a real film may instead have other defects, clusters or a second phase.", "our tests": "We compared about 680 of our results with about 3 defects for each 100 sites, in PBEsol, with the dilute limit by another method and program, which they needn't match exactly. In hosts with ample carriers, about 530 defects with no spin gave a median of 0.99 times that limit, with four fifths between 0.78 and 1.22 times, and all between 0.3 and 2.5. Another 70 weak scatterers, whose limit is under 5 µΩ·cm, gave 0.8 to 2.3 times, and 34 that were run with spin 0.2 to 1.9. In semimetals and other hosts with few carriers, 46 gave 0.1 to 3.3 times. That leaves out the cases that we call unresolved and ten whose guests lay in another place, and no larger amount was compared. The functionals share these errors, so their spread is no bound on them.", "lab check": "This method narrowly passed its lab check on crystals. r²SCAN (or PBEsol, for three with moments) was off by a factor of 1.32 on average, where our limit for passing is 1.35, against the measured residual resistivities of 21 crystals with 2 to 26% of vacancies or solutes. It gave 0.6 to 1.3 times the measured value, but 3.5 times for one nitride whose perfect crystal is unstable. It put in the right order all ten pairs that differ only in amount, and whose measured values differ by over 20%. None had interstitials or exchanged atoms, and none was of NiAl, TiN, Ru, Mo, Rh or Ir.", "results": {"r²SCAN": {"the residual resistivity, in µΩ·cm": 18.7, "the same from each cell alone, µΩ·cm": [18.5, 18.3, 19.4], "the same from η of 0.2 to 0.6 eV, µΩ·cm": 20.0, "the same for the perfect crystal, which should give zero, µΩ·cm": 0.2, "states at the Fermi level, per eV and atom": 0.74, "the perfect crystal's states there": 0.78}, "PBEsol": {"the residual resistivity, in µΩ·cm": 18.9, "the same from each cell alone, µΩ·cm": [18.2, 19.2, 19.4], "the same from η of 0.2 to 0.6 eV, µΩ·cm": 20.2, "the same for the perfect crystal, which should give zero, µΩ·cm": 0.2, "states at the Fermi level, per eV and atom": 0.78, "the perfect crystal's states there": 0.81}, "LDA": {"the residual resistivity, in µΩ·cm": 19.1, "the same from each cell alone, µΩ·cm": [18.4, 19.4, 19.6], "the same from η of 0.2 to 0.6 eV, µΩ·cm": 20.4, "the same for the perfect crystal, which should give zero, µΩ·cm": 0.2, "states at the Fermi level, per eV and atom": 0.78, "the perfect crystal's states there": 0.81}}, "the methods' range, as % of their mean": 2, "the resistivity over the number of defects for each 100 of all the sites, µΩ·cm": {"r²SCAN": 3.0, "PBEsol": 3.1, "LDA": 3.1}, "the relaxed cells, in PBEsol": {"density, g/cm³": 8.14, "the perfect crystal's density, g/cm³": 8.06, "swelling over the perfect crystal with as many sites, % by volume (unsure by 0.5 points or more)": 1.1, "the largest principal strain of any cell against the perfect crystal, at equal volumes, % (unsure by up to 2 points)": 0.2, "rms move of the atoms from their sites, Å": 0.02, "shortest and typical distance from an atom of the first element to the nearest of the second, Å": {"Ti–Ti": [3.02, 3.83], "Ti–Al": [2.93, 2.96], "Ti–Ru": [2.56, 2.58], "Al–Al": [2.95, 2.97], "Al–Ru": [2.56, 2.58], "Ru–Ru": [2.93, 2.96]}}, "the first cell": {"vectors, Å": [[0.0, -11.95, 5.973], [2.987, -5.978, -11.951], [14.931, 2.988, 2.988]], "atoms, Å": [["Al", 4.46, -10.46, -7.47], ["Al", 4.46, -16.46, -4.47], ["Al", 4.49, -13.44, -4.49], ["Al", 4.48, -13.44, -1.5], ["Al", 4.47, -10.44, -4.48], ["Al", 4.46, -10.45, -1.51], ["Al", 4.47, -10.46, 1.48], ["Al", 4.48, -10.46, 4.49], ["Al", 4.46, -7.48, -7.47], ["Al", 4.47, -7.48, -4.48], ["Al", 4.47, -7.48, -1.49], ["Al", 4.49, -7.46, 4.49], ["Al", 4.46, -4.49, -7.46], ["Al", 4.48, -4.49, -4.48], ["Al", 4.48, -4.49, -1.49], ["Al", 7.47, -10.45, -7.47], ["Al", 4.48, -13.45, 1.49], ["Al", 4.48, -1.49, -1.48], ["Al", 4.47, -1.49, 1.5], ["Al", 7.48, -16.44, -4.46], ["Al", 7.46, -13.45, -1.5], ["Al", 7.46, -10.45, -4.47], ["Al", 7.49, -10.45, -1.5], ["Al", 7.46, -10.46, 1.48], ["Al", 7.49, -10.46, 4.48], ["Al", 7.47, -7.48, -7.47], ["Al", 7.46, -7.46, -4.49], ["Al", 7.47, -7.48, -1.5], ["Al", 7.44, -7.45, 1.5], ["Al", 10.44, -13.44, -4.48], ["Al", 7.48, -4.48, -7.46], ["Al", 7.47, -4.49, -1.51], ["Al", 7.46, -4.48, 1.49], ["Al", 7.49, -4.47, 4.48], ["Al", 7.48, -1.48, -1.51], ["Al", 7.47, -1.49, 1.51], ["Al", 10.48, -7.47, -7.47], ["Al", 10.45, -4.49, -10.44], ["Al", 10.47, -13.43, -1.5], ["Al", 10.46, -10.44, -4.47], ["Al", 10.47, -10.46, 1.48], ["Al", 10.46, -7.47, -4.49], ["Al", 10.46, -7.49, -1.48], ["Al", 10.46, -7.46, 1.49], ["Al", 10.44, -7.47, 4.48], ["Al", 13.45, -13.45, -4.49], ["Al", 10.48, -4.5, -7.47], ["Al", 10.45, -4.5, -4.49], ["Al", 10.46, -4.49, -1.48], ["Al", 10.46, -4.48, 1.48], ["Al", 10.46, -4.47, 4.48], ["Al", 10.45, -1.5, -4.48], ["Al", 10.45, -1.5, 1.49], ["Al", 13.44, -7.47, -7.47], ["Al", 10.45, 1.48, 1.49], ["Al", 13.45, -13.45, -1.5], ["Al", 13.45, -10.44, -4.49], ["Al", 13.43, -10.46, -1.5], ["Al", 13.44, -10.45, 1.49], ["Al", 13.43, -10.46, 4.48], ["Al", 13.45, -7.46, -4.49], ["Al", 13.45, -7.46, -1.49], ["Al", 13.45, -7.45, 1.48], ["Al", 13.44, -7.47, 4.47], ["Al", 13.43, -7.45, 7.48], ["Al", 13.43, -4.49, -7.47], ["Al", 13.44, -4.51, -4.48], ["Al", 13.44, -4.49, -1.5], ["Al", 13.44, -4.48, 1.49], ["Al", 13.43, -4.48, 4.48], ["Al", 16.42, -10.44, -4.48], ["Al", 13.45, -1.51, -4.48], ["Al", 13.44, -1.5, -1.5], ["Al", 13.44, -1.51, 1.5], ["Al", 13.42, -1.5, 4.47], ["Al", 13.43, 1.48, 1.51], ["Al", 16.43, -4.48, -7.48], ["Al", 16.42, -10.47, -1.49], ["Al", 16.42, -10.46, 1.49], ["Al", 1.49, -13.44, 1.49], ["Al", 16.41, -7.47, -4.48], ["Al", 16.41, -7.46, -1.49], ["Al", 1.48, -10.47, -1.5], ["Al", 1.48, -10.46, 4.46], ["Al", 16.42, -4.49, -4.47], ["Al", 16.42, -4.48, -1.49], ["Al", 1.48, -7.47, -1.51], ["Al", 1.5, -7.48, 1.51], ["Al", 16.41, -1.48, -4.48], ["Al", 1.49, -4.48, -4.48], ["Al", 1.48, -4.48, -1.51], ["Al", 1.49, -4.46, 1.48], ["Al", 1.49, -1.5, -1.5], ["Ti", 4.48, -7.5, 1.48], ["Ti", 4.48, -4.44, 1.47], ["Ti", 7.45, -13.46, -4.48], ["Ti", 7.48, -7.47, 4.49], ["Ti", 7.46, -4.53, -4.5], ["Ti", 7.45, -13.42, 1.5], ["Ti", 10.48, -10.44, -1.5], ["Ti", 10.47, -10.42, 4.5], ["Ti", 10.47, -1.52, -1.49], ["Ti", 16.41, -13.45, -1.48], ["Ti", 1.48, -10.48, 1.49], ["Ti", 4.47, -13.43, -7.47], ["Ti", 4.48, -7.47, -10.46], ["Ru", 14.92, -2.97, 5.96], ["Ru", 14.93, -8.96, 8.93], ["Ru", 2.99, -14.94, -5.98], ["Ru", 3.0, -14.93, -2.99], ["Ru", 2.97, -11.94, -5.96], ["Ru", 2.98, -11.95, -3.0], ["Ru", 3.0, -11.97, -0.02], ["Ru", 3.0, -11.96, 3.0], ["Ru", 2.97, -8.98, -8.96], ["Ru", 2.98, -8.97, -5.98], ["Ru", 2.98, -8.96, -2.98], ["Ru", 2.97, -8.97, -0.02], ["Ru", 3.0, -8.98, 3.0], ["Ru", 2.98, -5.98, -8.94], ["Ru", 2.99, -5.98, -5.98], ["Ru", 2.99, -5.98, -2.99], ["Ru", 2.97, -5.98, -0.01], ["Ru", 2.98, -5.96, 2.98], ["Ru", 2.99, -2.99, -5.97], ["Ru", 2.99, -2.99, -2.99], ["Ru", 2.98, -2.99, -0.03], ["Ru", 2.99, 0.02, -0.01], ["Ru", 5.96, -14.97, -5.97], ["Ru", 5.96, -14.96, -2.98], ["Ru", 5.97, -11.92, -5.98], ["Ru", 5.96, -11.94, -2.98], ["Ru", 5.96, -11.93, -0.02], ["Ru", 5.96, -11.93, 2.99], ["Ru", 5.97, -8.97, -8.94], ["Ru", 5.97, -8.97, -5.98], ["Ru", 5.98, -8.96, -2.99], ["Ru", 5.98, -8.98, -0.02], ["Ru", 5.98, -8.99, 2.99], ["Ru", 5.98, -8.99, 5.98], ["Ru", 5.98, -5.97, -8.94], ["Ru", 5.95, -5.99, -5.99], ["Ru", 5.96, -5.99, -2.97], ["Ru", 5.98, -5.97, -0.02], ["Ru", 5.97, -5.96, 2.99], ["Ru", 5.96, -2.99, -5.98], ["Ru", 5.97, -2.99, -2.98], ["Ru", 5.99, -2.98, -0.02], ["Ru", 5.99, -2.98, 3.0], ["Ru", 5.98, 0.0, 0.0], ["Ru", 8.97, -14.94, -2.97], ["Ru", 8.96, -11.92, -5.97], ["Ru", 8.96, -11.95, -2.99], ["Ru", 8.97, -11.95, 0.0], ["Ru", 8.97, -11.93, 2.98], ["Ru", 8.96, -8.97, -5.97], ["Ru", 8.95, -8.95, -3.01], ["Ru", 8.95, -8.95, 0.02], ["Ru", 8.96, -8.96, 2.95], ["Ru", 8.96, -8.96, 6.0], ["Ru", 8.96, -5.98, -8.96], ["Ru", 8.98, -5.99, -5.99], ["Ru", 8.98, -6.0, -2.97], ["Ru", 8.95, -5.98, 0.0], ["Ru", 8.97, -5.96, 2.97], ["Ru", 8.97, -2.99, -5.98], ["Ru", 8.96, -3.01, -2.99], ["Ru", 8.94, -3.0, 0.01], ["Ru", 8.96, -2.99, 2.98], ["Ru", 8.95, 0.0, 0.01], ["Ru", 11.95, -14.93, -3.0], ["Ru", 11.95, -11.94, -5.96], ["Ru", 11.96, -11.96, -3.01], ["Ru", 11.96, -11.97, 0.01], ["Ru", 11.96, -11.95, 2.97], ["Ru", 11.95, -8.96, -5.97], ["Ru", 11.96, -8.95, -3.0], ["Ru", 11.97, -8.95, 0.01], ["Ru", 11.96, -8.95, 2.97], ["Ru", 11.96, -8.95, 5.98], ["Ru", 11.96, -5.98, -8.97], ["Ru", 11.95, -5.98, -5.97], ["Ru", 11.94, -5.98, -2.98], ["Ru", 11.95, -5.98, -0.01], ["Ru", 11.95, -5.98, 2.99], ["Ru", 11.95, -5.97, 5.97], ["Ru", 11.95, -2.99, -5.97], ["Ru", 11.96, -3.01, -3.0], ["Ru", 11.96, -3.0, 0.01], ["Ru", 11.94, -2.99, 2.98], ["Ru", 11.96, -0.01, 0.01], ["Ru", 11.94, 0.0, 2.98], ["Ru", 14.92, -14.95, -3.0], ["Ru", 14.92, -11.93, -3.0], ["Ru", 14.91, -11.94, 0.01], ["Ru", 14.93, -11.95, 2.99], ["Ru", 14.93, -8.96, -5.98], ["Ru", 14.93, -8.97, -2.98], ["Ru", 14.93, -8.97, -0.01], ["Ru", 14.92, -8.98, 2.97], ["Ru", 14.91, -8.98, 5.99], ["Ru", 14.94, -5.97, -5.99], ["Ru", 14.93, -5.98, -2.99], ["Ru", 14.93, -5.97, 0.0], ["Ru", 14.93, -5.96, 2.98], ["Ru", 14.9, -5.97, 5.98], ["Ru", 14.92, -3.01, -5.97], ["Ru", 14.93, -2.99, -2.99], ["Ru", 14.93, -2.99, -0.01], ["Ru", 14.94, -2.99, 3.0], ["Ru", 14.92, 0.0, 0.0], ["Ru", 14.92, -0.01, 2.98]]}, "run_times": ["relaxations with the learned potential PET-MAD, and not DFT, 4 runs (212 atoms): 25 to 30 s each on 4 vCPUs (AMD EPYC).", "PBEsol relaxation, in VASP, 4 runs (212 atoms): 563 to 1,810 s each on 32 vCPUs (AMD EPYC, Intel Xeon).", "r²SCAN single point with optical matrix elements, in VASP, 6 runs (212 atoms): 1,900 to 5,252 s each on 32 vCPUs (AMD EPYC).", "PBEsol single point with optical matrix elements, in VASP, 6 runs (212 atoms): 965 to 2,640 s each on 32 vCPUs (AMD EPYC, Intel Xeon).", "LDA single point with optical matrix elements, in VASP, 6 runs (212 atoms): 1,601 to 3,217 s each on 32 vCPUs (AMD EPYC)."]}